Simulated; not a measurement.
{"formula": "In3O3N", "space_group": "R-3m", "property": "spin–orbit splittings at the band edges", "method": {"name": "r²SCAN with spin–orbit coupling", "program": "dft", "known_error": "In our tests on 11 semiconductors with no atom heavier than tellurium, r²SCAN's split-off energies were typically 5% under the measured ones (in Carrier and Wei, arXiv:cond-mat/0403409), while its gaps are usually too narrow, and its spin splittings have had only one test against measurement (Sakano et al., arXiv:1205.3005)."}, "notes": ["The bands, and so the gap, were made self-consistent with spin–orbit coupling, with no atom moved.", "The crystal has an inversion, which with time reversal keeps every level twofold, so no band's spins are split.", "The remaining notes are on the crystal's structure and ground state.", "The gap of an oxide of Zn, Cd, In or tetravalent Sn in r²SCAN is often half the real one."], "caution": "The crystal's structure or ground state is in some doubt; see the notes after the results.", "values": {"r²SCAN_gap_without_the_coupling_eV": 0.55, "r²SCAN_gap_with_the_coupling_eV": 0.55, "valence_top_at": "Γ", "conduction_bottom_at": "Γ", "valence_spin_splitting_meV": 0, "valence_spin_splitting_coefficient_α_eV_Å": 0, "conduction_spin_splitting_meV": 0, "conduction_spin_splitting_coefficient_α_eV_Å": 0}, "structure": {"cell": {"a": 6.438, "c": 16.04}, "sites": [["In", "3a", 0, 0, 0], ["In", "6c", 0, 0, 0.3642], ["In", "9d", 0.5, 0, 0.5], ["O", "18h", 0.1578, 0.8422, 0.0815], ["N", "6c", 0, 0, 0.2333]], "relaxed_in": "r²SCAN", "starting_structure": "a calculated one from the Materials Project"}, "ground_state": {"method": "r²SCAN", "program": "dft", "energy_above_hull_meV_per_atom": 42, "magnetic_order": "none"}, "notes_on_the_results": {"notes": ["Without the coupling, neither edge is a threefold level that lies clear of the other bands, so no split-off energy is given.", "The remaining notes are on the crystal's structure and ground state.", "Learned potentials relaxed some other structures of this formula and put them higher, and DFT didn't calculate them, so one may still be lower."]}, "run_times": {"this_property": ["r²SCAN+SOC single point with band energies (14 atoms, 108 k-points, with a search for the band edges over many further k-points): 12 s on 16 vCPUs (AMD EPYC)."]}}